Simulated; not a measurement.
{"formula": "Tl2PuTe2O8", "space_group": "P-1", "property": "orbital make-up of the electronic states", "method": {"name": "r²SCAN+rVV10, with Löwdin's projections of the states", "program": "our DFT code", "known_error": "In our tests on 61 crystals, our DFT code and VASP agreed within 0.05 eV on a centre and 1 point on a share nine times in ten, but another choice of orbitals often changes a share by 10 to 60% of itself, and typically moves a centre by 0.1 eV, or by 0.3 for an early metal's d and 0.7 for a metal's p."}, "notes": ["Our DFT code projects the states on free atoms' orbitals, made orthogonal by Löwdin's method, and our own script averages over energy, so counts and shares are approximate.", "A shell's centre is the mean energy of the middle 80% of its filled states, over all its element's atoms, and its marks are the means around their 10% and 90% points. Its count includes its share of the bonds, so a formally empty shell has one too.", "What a shell has below the lowest energy that is counted, as in the 2s bands of N, O and F, is left out, so its count can be short.", "Energies are from the valence-band top, and states are counted down to −12 eV, or −17 for Tl 6s and Te 5s. A shell may have gaps between its marks, so its centre is a mean and needn't be a level. Weight in a distant band can pull a mark far out, and the centre too.", "In reality the 5f states of Pu are much changed by spin–orbit coupling and by correlation, which are left out, so their figures are only a rough guide.", "The shares of the highest filled and the lowest empty state are means over any states that are degenerate with them. Those within 0.3 eV can differ, since a flatter band nearby can outweigh that state.", "The rest of the states lies in shells that aren't named, such as most elements' outer s, or in no orbital, as between the atoms. Most metals' empty p shells aren't projected on, so their neighbours' counts and shares take in part of that weight.", "The d shell of Pu is wide enough to take in part of the neighbours' states, so its weight in the filled states can be too high.", "These states are calculated without spin–orbit coupling, which would split Te 5p and Tl 6p.", "The remaining notes are on the crystal's structure and ground state.", "A partly filled 5f shell has several states in r²SCAN, and a calculation can end in one that is up to 0.1 eV per atom above the lowest, with another gap and another ranking of the magnetic orders.", "r²SCAN puts the filled 5f levels of plutonium too high and the empty ones too low, so the real gap may be much wider than r²SCAN's, as it was by 1.5 to 2 eV in our tests of three dioxides.", "r²SCAN+rVV10 can choose the wrong magnetic order, or give one to a crystal that really has none."], "caution": "The crystal's structure or ground state is in some doubt; see the notes after the results.", "structure": {"cell": {"a": 7.424, "b": 7.78, "c": 8.806, "alpha": 94.66, "beta": 106.78, "gamma": 106.64}, "sites": [["Tl", "2i", 0.0353, 0.4298, 0.1927], ["Tl", "2i", 0.3018, 0.4273, 0.5909], ["Pu", "2i", 0.1127, 0.9397, 0.2157], ["Te", "2i", 0.3425, 0.9095, 0.6318], ["Te", "2i", 0.3879, 0.2836, 0.9835], ["O", "2i", 0.0087, 0.0778, 0.3131], ["O", "2i", 0.1648, 0.1478, 0.0504], ["O", "2i", 0.1716, 0.7786, 0.4286], ["O", "2i", 0.1797, 0.3032, 0.8079], ["O", "2i", 0.2232, 0.8082, 0.1202], ["O", "2i", 0.2967, 0.7192, 0.7461], ["O", "2i", 0.4169, 0.1159, 0.3853], ["O", "2i", 0.4276, 0.5015, 0.1199]], "relaxed_in": "r²SCAN+rVV10", "starting_structure": "a guess, made by putting other elements into another crystal's structure, and relaxing or resizing it with learned potentials"}, "values": {"filled_shells": {"Tl 6s": {"electrons_per_atom": 1.8, "centre_eV": -2.89, "lower_mark_eV": -5.4, "upper_mark_eV": -0.3}, "Tl 6p": {"electrons_per_atom": 0.6, "centre_eV": -2.8, "lower_mark_eV": -5.4, "upper_mark_eV": -0.6}, "Pu 6d": {"electrons_per_atom": 1.6, "centre_eV": -4.28, "lower_mark_eV": -6.0, "upper_mark_eV": -2.3}, "Pu 5f": {"electrons_per_atom": 4.8, "centre_eV": -2.03, "lower_mark_eV": -3.9, "upper_mark_eV": -0.5}, "Te 5s": {"electrons_per_atom": 1.3, "centre_eV": -8.36, "lower_mark_eV": -10.4, "upper_mark_eV": -1.3}, "Te 5p": {"electrons_per_atom": 1.9, "centre_eV": -4.2, "lower_mark_eV": -5.8, "upper_mark_eV": -1.2}, "O 2p": {"electrons_per_atom": 4.7, "centre_eV": -2.86, "lower_mark_eV": -5.4, "upper_mark_eV": -0.9}}, "shares_within_0.3_eV_of_the_valence_band_top_percent": {"O 2p": 54, "Tl 6s": 25, "Pu 5f": 7, "Te 5p": 5, "Te 5s": 4, "Tl 6p": 3, "the rest": 3}, "shares_within_0.3_eV_of_the_conduction_band_bottom_percent": {"Pu 5f": 88, "O 2p": 8, "Te 5p": 1, "Pu 6d": 1, "the rest": 1}, "shares_of_the_highest_filled_state_percent": {"O 2p": 54, "Tl 6s": 23, "Pu 5f": 8, "Te 5s": 5, "Te 5p": 4, "Tl 6p": 3, "the rest": 3}, "shares_of_the_lowest_empty_state_percent": {"Pu 5f": 89, "O 2p": 8, "Te 5p": 1, "Tl 6p": 1, "Pu 6d": 1, "the rest": 1}}, "ground_state": {"method": "r²SCAN+rVV10", "program": "our DFT code", "energy_above_hull_meV_per_atom": 61, "magnetic_order": "antiferromagnetic"}, "notes_on_the_results": {"notes": ["The remaining notes are on the crystal's structure and ground state.", "The ground state's moments on plutonium are the spins alone, without the orbital moments that spin–orbit coupling brings. The real moments on plutonium, and their order, may be quite different, or they may vanish."]}, "run_times": {"this_property": ["Our DFT code, r²SCAN+rVV10 single point with density of states (26 atoms, 48 k-points, 504-point k-mesh for the density of states, spin-polarised): 23 min on 16 vCPUs (Intel Xeon)."]}}